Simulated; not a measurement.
{"formula": "Li", "space_group": "Im-3m", "property": "sound speeds, the Debye temperature, and rough estimates of the thermal conductivity", "method": {"name": "Christoffel's equation for sound, starting from the crystal as relaxed in rev-vdW-DF2", "program": "VASP 6.6.1", "run_in": "rev-vdW-DF2", "by_quantity": ["Debye temperature, longitudinal speed of sound, transverse speed of sound: rev-vdW-DF2, from the elastic constants"], "in_general": "The elastic constants, from strained cells in the ground state's own method, give the speeds and the Debye temperature. Cahill's model gives the conductivity of a glass, and Slack's formula a rough one for the crystal, with no scattering calculated and the anharmonicity guessed from Poisson's ratio. In our test on 51 measured crystals, with r²SCAN's elastic constants, Slack's was typically off by a factor of 2.6, either way. The ground state's own program gives the stresses. Our own scripts fit the elastic constants to them, and apply the published formulas."}, "values": {"longitudinal_sound_speed_of_a_polycrystal_in_km/s": 5.86, "shear_sound_speed_of_a_polycrystal_in_km/s": 2.77, "Debye_mean_of_the_sound_speeds_in_km/s": 2.73, "highest_sound_speed_in_any_direction_in_km/s": 7.1, "lowest_sound_speed_in_any_direction_in_km/s": 1.15, "acoustic_impedance_of_a_polycrystal_in_MRayl": 3.3, "Debye_temperature_from_the_elastic_constants_in_K": 299, "least_lattice_thermal_conductivity_at_300_K_by_Cahill's_model_in_W/(m_K)": 0.77, "lattice_thermal_conductivity_at_300_K_by_Slack's_formula_in_W/(m_K)": null}, "structure": {"cell": {"a": 3.43}, "sites": [["Li", "2a", 0, 0, 0]], "relaxed_in": "rev-vdW-DF2", "starting_structure": "a measured one from the Crystallography Open Database"}, "notes_on_the_results": {"notes": ["Sound, from the elastic constants by VASP's rev-vdW-DF2: in a polycrystal 5.86 km/s lengthwise and 2.77 in shear, from a bulk modulus of 13.7 GPa, a shear modulus of 4.4 GPa and a density of 0.57 g/cm³. Its acoustic impedance is 3.3 MRayl.", "The three waves' speeds in km/s are 5.08, 4.45 and 4.45 along a. Over all directions they range from 1.15 to 7.10.", "Debye temperature: 299 K, from a mean speed of 2.73 km/s, which is over the single crystal's directions and weights the slowest waves most.", "Cahill's model gives 0.77 W/(m K) at 300 K for the conductivity that its lattice would have as a glass, which is roughly the least that it could have.", "In rev-vdW-DF2 it is a metal, whose electrons carry and scatter heat, so Slack's estimate is left out."]}, "run_times": {"this_calculation": ["The learned potential PET-OMat, finite-difference Hessian to precondition DFT's relaxation, 2 runs (1 atom): 1 s each on 4 vCPUs (AMD EPYC).", "VASP, rev-vdW-DF2 relaxation in a fixed cell for the elastic constants, 2 runs (1 atom, 27×27×27 k-mesh, 1 step): 70 to 75 s each on 4 vCPUs (AMD EPYC).", "Together these used 9.8 vCPU-minutes."]}}